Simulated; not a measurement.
{"formula": "BaZrO3", "space_group": "Pm-3m", "property": "orbital make-up of the electronic states", "method": {"name": "r²SCAN, with Löwdin's projections of the states", "program": "our DFT code", "known_error": "In our tests on 61 crystals, our DFT code and VASP agreed within 0.05 eV on a centre and 1 point on a share nine times in ten, but another choice of orbitals often changes a share by 10 to 60% of itself, and typically moves a centre by 0.1 eV, or by 0.3 for an early metal's d and 0.7 for a metal's p."}, "notes": ["Our DFT code projects the states on free atoms' orbitals, made orthogonal by Löwdin's method, and our own script averages over energy, so counts and shares are approximate.", "A shell's centre is the mean energy of the middle 80% of its filled states, over all its element's atoms, and its marks are the means around their 10% and 90% points. Its count includes its share of the bonds, so a formally empty shell has one too.", "What a shell has below the lowest energy that is counted, as in the 2s bands of N, O and F, is left out, so its count can be short.", "Energies are from the valence-band top, and states are counted down to −12 eV, or −17 for Ba 5p. A shell may have gaps between its marks, so its centre is a mean and needn't be a level. Weight in a distant band can pull a mark far out, and the centre too.", "The shares of the highest filled and the lowest empty state are means over any states that are degenerate with them. Those within 0.3 eV can differ, since a flatter band nearby can outweigh that state.", "The rest of the states lies in shells that aren't named, such as most elements' outer s, or in no orbital, as between the atoms. Most metals' empty p shells aren't projected on, so their neighbours' counts and shares take in part of that weight.", "The empty d shell of Ba is projected on for the shares, and not for the counts.", "The d shell of Ba is wide enough to take in part of the neighbours' states, so its weight in the filled states can be too high.", "These states are calculated without spin–orbit coupling, which would split Ba 5p.", "The remaining notes are on the crystal's structure and ground state.", "The gap in r²SCAN is typically 20 to 30% too narrow, by our tests."], "values": {"filled_shells": {"Ba 5p": {"electrons_per_atom": 5.9, "centre_eV": -10.63, "lower_mark_eV": -10.9, "upper_mark_eV": -9.9}, "Zr 4d": {"electrons_per_atom": 1.8, "centre_eV": -2.7, "lower_mark_eV": -4.1, "upper_mark_eV": -1.6}, "O 2p": {"electrons_per_atom": 5.1, "centre_eV": -1.66, "lower_mark_eV": -3.3, "upper_mark_eV": -0.5}}, "shares_within_0.3_eV_of_the_valence_band_top_percent": {"O 2p": 97, "Ba 5d": 2, "the rest": 1}, "shares_within_0.3_eV_of_the_conduction_band_bottom_percent": {"Zr 4d": 86, "Ba 5d": 11, "O 2p": 2, "the rest": 1}, "shares_of_the_highest_filled_state_percent": {"O 2p": 99, "the rest": 1}, "shares_of_the_lowest_empty_state_percent": {"Zr 4d": 86, "Ba 5d": 14}}, "structure": {"cell": {"a": 4.205}, "sites": [["Ba", "1a", 0, 0, 0], ["Zr", "1b", 0.5, 0.5, 0.5], ["O", "3c", 0, 0.5, 0.5]], "relaxed_in": "r²SCAN", "starting_structure": "a measured one from the Crystallography Open Database"}, "ground_state": {"method": "r²SCAN", "program": "our DFT code", "energy_above_hull_meV_per_atom": 0, "magnetic_order": "none"}, "notes_on_the_results": {"notes": ["The highest energy at which Ba 5p holds most of the states is −10.41 eV, and the next band begins 6.60 eV above that."]}, "run_times": {"this_property": ["Our DFT code, r²SCAN single point with density of states, 2 runs (5 atoms, 6×6×6 k-mesh, 13×13×13 k-mesh for the density of states): 3 s each on 4 vCPUs (AMD EPYC).", "Of these, the runs added for the analysis of the shells used 12 vCPU-seconds.", "Of these, the runs added for the analysis of the band edges used 12 vCPU-seconds."]}}